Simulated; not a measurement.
{"formula": "PaHBr2", "space_group": "P6_3/mmc", "property": "relaxed structure and formation energy", "method": {"name": "r²SCAN+rVV10", "program": "dft", "known_error": "On compounds of Pa to Cm in our tests, with or without rVV10, it missed over 50 measured formation enthalpies by 0.07 to 0.08 eV per atom and 147 volumes by 2.2% on average. Its competing phases and elements may have used any of our builds. Put on one zero, their energies agreed within 0.13 meV per atom in nine of ten, but about one magnetic run in fifty ended in another state."}, "notes": ["A learned potential took the relaxation's first steps, and DFT finished it. No distortion of lower symmetry was looked for, except any that an order of spins or orbitals brings, so the crystal may be unstable against one.", "The values with spin–orbit coupling rest on a further run, with no atom moved and the spins started along c. All the others leave it out. With Pa to Cm we haven't tested the coupling's effect on the formation energy against measurement, and it can differ much between functionals and between programs.", "The hull is built from a list of measured and predicted phases of these elements, in the same method. Most of those were relaxed by a learned potential and then loosely by DFT, which in a few left the potential's cell as it was.", "In our tests the cohesive energies of Th to Cm missed by up to 1 eV per atom.", "The formation energy leaves out zero-point energy, which matters with so much hydrogen.", "The formation energy is relative to tetragonal Pa, H₂ molecules and solid Br₂.", "Our list of phases has no other structure of this formula, so none was compared.", "Few compounds of Pa have been made, so a missing competing phase is likelier than usual.", "A partly filled 5f shell has several states in r²SCAN, and a calculation can end in one that is up to 0.1 eV per atom above the lowest, with another gap and another ranking of the magnetic orders. In our tests, r²SCAN's volumes for metals with moments on uranium, plutonium or americium ran from 6% too small to 15% too large.", "Protactinium has no stable isotope, so this crystal is radioactive.", "Without a U, r²SCAN+rVV10 can turn an insulating oxide or halide with moments into a metal.", "r²SCAN+rVV10 can give a metal moments that are too large, or that the real one lacks, and can choose the wrong order."], "caution": "Some of these results are doubtful; see the notes after them.", "values": {"formation_energy_eV_per_atom": -1.279, "energy_above_hull_meV_per_atom": 0, "cohesive_energy_eV_per_atom": 4.32, "band_gap_eV": 0.0, "states_at_fermi_level_per_eV_per_atom": 0.05, "unenhanced_sommerfeld_coefficient_mJ_per_K2_per_mol_of_atoms": 0.11, "density_g_per_cm3": 7.02, "volume_Å3_per_atom": 23.19, "magnetic_order": "ferromagnetic", "kind_of_order_is_decided_in_this_method": false, "net_moment_μB_per_formula_unit": 2.0, "formation_energy_with_spin_orbit_eV_per_atom": -1.261, "band_gap_with_spin_orbit_eV": 0.0, "states_at_fermi_level_with_spin_orbit_per_eV_per_atom": 0.05, "dimensions_of_bonding": 2, "is_polar": false, "nearest_neighbours_Å": {"Pa–H": 2.22, "Pa–Br": 3.02}, "neighbours": {"Pa": "3 H at 2.22 Å and 6 Br at 3.02 Å [PaH₃Br₆ tricapped trigonal prism]", "H": "3 Pa at 2.22 Å", "Br": "3 Pa at 3.02 Å"}, "shortest_distances_of_other_pairs_Å": {"Pa–Pa": 3.85}, "lowest_mixture_of_other_formulas": [{"formula": "PaH2Br2", "space_group": "R-3m", "share_of_atoms": 0.625, "formation_energy_eV_per_atom": -1.131, "structure_is_from": "Alexandria"}, {"formula": "PaBr3", "space_group": "Cmcm", "share_of_atoms": 0.333, "formation_energy_eV_per_atom": -1.637, "structure_is_by_analogy": true}, {"formula": "Pa", "share_of_atoms": 0.042}], "energy_above_that_mixture_meV_per_atom": -27}, "structure": {"cell": {"a": 3.853, "c": 14.428}, "sites": [["Pa", "2b", 0, 0, 0.25], ["H", "2c", "1/3", "2/3", 0.25], ["Br", "4f", "1/3", "2/3", 0.6083]], "relaxed_in": "r²SCAN+rVV10", "before_relaxation": {"source": "a calculated one from the Open Quantum Materials Database", "space_group": "P6_3/mmc", "cell": {"a": 3.851, "c": 15.378}, "sites": [["Pa", "2b", 0, 0, 0.25], ["H", "2c", "1/3", "2/3", 0.25], ["Br", "4f", "1/3", "2/3", 0.6168]]}}, "notes_on_the_results": {"notes": ["The states at the Fermi level are averaged over about 0.1 eV. Its bands overlap so little that this average may be what gives it most of them, so they and the Sommerfeld coefficient are only rough.", "Through its 3 H and 6 Br, Pa shares faces with 6 Pa.", "The strongest bonds, judged by their lengths, form layers, and the shortest contact between those is Br–Br at 3.84 Å.", "The moments on protactinium are the spins alone, without the orbital moment, which opposes the spin and is usually as large or larger. The real moments on protactinium, and their order, may be quite different, and in many such metals they vanish.", "The magnetic order is undecided, since the lowest states are too close to rank with confidence.", "Any gap is under 0.05 eV, as the valence and conduction bands touch or nearly do. They are at most 0.01 eV apart. DFT can miss strong correlation in the 5f bands of protactinium, so the real states at the Fermi level may be quite different.", "With spin–orbit coupling it has no gap, as the valence and conduction bands, of both spins together, touch. Without it there is none, as they touch."]}, "run_times": {"relaxation_and_ground_state": ["The learned potential PET-MAD, first guess at the structure, which DFT may not use (8 atoms): 16 s on 4 vCPUs (AMD EPYC).", "r²SCAN+rVV10 single point, 4 runs (8 atoms): from 9 s (128 k-points, light settings) to 18 s (128 k-points, spin-polarised, light settings) on 4 vCPUs (Intel Xeon), summing to 56 s.", "r²SCAN+rVV10 single point, 7 runs (spin-polarised, light settings): from 4 s (16 atoms, 64 k-points) to 29 s (32 atoms, 32 k-points) on 16 vCPUs, summing to 2.0 min.", "r²SCAN+rVV10 relaxation, 4 runs (spin-polarised): from 15 s (8 atoms, 676 k-points, 2 steps) to 31 s (8 atoms, 676 k-points, 5 steps) on 16 vCPUs (Intel Xeon), summing to 82 s.", "r²SCAN+rVV10 single point with band energies, 4 runs (8 atoms, 676 k-points, spin-polarised): from 5 s (bands at 5 k-points) to 19 s (bands at 123 k-points) on 16 vCPUs, summing to 51 s.", "r²SCAN+rVV10 single point with density of states (8 atoms, 128 k-points, 1,024-point k-mesh for the density of states, spin-polarised): 9 s on 16 vCPUs (AMD EPYC).", "r²SCAN+rVV10+SOC single point with density of states (8 atoms, 128 k-points, 1,024-point k-mesh for the density of states): 44 s on 16 vCPUs (AMD EPYC).", "r²SCAN+rVV10+SOC single point with band energies (8 atoms, 128 k-points, bands at 11 k-points): 18 s on 16 vCPUs (Intel Xeon).", "Together these used 91 vCPU-minutes."]}}